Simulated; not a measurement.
{"formula": "Ca2InMoO6", "space_group": "P2_1/c", "property": "refractive index and optical absorption", "method": {"name": "r²SCAN+U by independent particles, moved to HSE06's gap, without excitons, local fields, phonons or spin–orbit coupling", "program": "dft", "known_error": "We have no test on magnets, and in our tests on 54 other crystals with direct gaps over 1.2 eV, it missed the refractive index measured below the gap by 3% on average."}, "notes": ["Those differ slightly, which adds to the error of any difference between the runs, and can by itself fail a check.", "In a magnet one shift for all transitions is crude, and those within an ion's own shell, which colour many such crystals, are missing.", "Spin–orbit coupling, which is left out, may change the gap and this spectrum.", "The onsets share the error of HSE06's gap. In our one test on a magnet of a 4d or 5d metal HSE06's gap was about 2 eV wider than the measured one, and in 44 magnetic insulators of 3d metals it missed by 0.7 eV on average.", "The remaining notes are on the crystal's structure and ground state.", "The gap in r²SCAN+U may be too narrow, but a U on Mo or W can also open a gap in a crystal that is really a metal.", "r²SCAN+U can choose the wrong magnetic order, or give one to a crystal that really has none.", "A U can give moments to a compound with one d electron that really has none, as it does the metal SrVO₃, and VO₂, whose ions really pair."], "caution": "Some of these results are doubtful; see the notes after them.", "structure": {"cell": {"a": 5.47, "b": 5.721, "c": 9.57, "beta": 124.32}, "sites": [["Ca", "4e", 0.2618, 0.057, 0.7499], ["In", "2a", 0, 0, 0], ["Mo", "2d", 0.5, 0, 0.5], ["O", "4e", 0.153, 0.0456, 0.2594], ["O", "4e", 0.2643, 0.6828, 0.0483], ["O", "4e", 0.3746, 0.2083, 0.0614]], "relaxed_in": "r²SCAN+U (U = 2.7 eV on Mo)", "starting_structure": "a calculated one from the Alexandria database"}, "values": {"refractive_index_at_long_wavelengths": 2.17, "electronic_permittivity": 4.71, "refractive_index_at_589_nm": 2.33, "refractive_index_at_589_nm_by_polarisation": {"at 55° from a": 2.23, "along b": 2.35, "at 21° from c": 2.39}, "birefringence_at_long_wavelengths": 0.083, "birefringence_at_589_nm": 0.161, "abbe_number": null, "onset_of_direct_absorption_at_1_per_μm_eV": 2.01, "onset_above_band_gap_eV": 0.1, "onset_of_direct_absorption_at_10_per_μm_eV": 3.97, "direct_absorption_at_589_nm_per_μm": 2.2, "efficiency_of_an_ideal_solar_cell_0.5_μm_thick_by_direct_absorption_percent": 13.1}, "ground_state": {"method": "r²SCAN+U", "program": "dft", "energy_above_hull_meV_per_atom": 20, "magnetic_order": "antiferromagnetic"}, "notes_on_the_results": {"notes": ["Every transition is moved up by 0.45 eV, which makes the least direct gap 1.96 eV, as in HSE06. The band gap in HSE06 is 1.92 eV, and without phonons nothing is absorbed between the two.", "The transition across r²SCAN+U's least direct gap is forbidden or nearly so: its Kane energy 2|p|²/m is under 0.01 eV. The first transition at that point whose mean Kane energy is 1 eV or more lies 2.10 eV higher.", "Some polarisation reaches 1 per μm at 1.99 eV, and each has done so by 2.56 eV. But they don't all reach it at once until 3.80 eV.", "Up to 9 eV, the mean ε₂, smoothed, has peaks of 0.51 at 2.2 eV, 0.36 at 3.4 eV, 5.0 at 4.8 eV and 4.5 at 6.7 eV.", "Light of 589 nm lies above the direct gap, so the index there is the real part of a complex one, which we haven't tested and which can change fast with the wavelength. The mean index rises by 0.0080 from 656 to 486 nm, for an Abbe number of 166.5, which doesn't count, since the crystal absorbs at or near those wavelengths.", "Sunlight (AM1.5G) offers 16.5 mA/cm² above the band gap of 1.92 eV, of which a film 500 nm thick on a mirror, with no reflection at its front, absorbs 8.9. With only the radiative loss of a perfect absorber with that gap, a film's efficiency would be 13.1%.", "HSE06 can hold up moments and open a false gap in a compound of a 4d or 5d metal that is really a metal, as many ruthenates and molybdates are."]}, "run_times": {"this_property": ["HSE06 single point with band energies (40 atoms, 18 k-points, bands at 10 k-points, spin-polarised): 1.7 min on 32 vCPUs (AMD EPYC).", "PBEsol+U single point, 2 runs (40 atoms, 9 k-points, spin-polarised): 13 to 18 s each on 4 vCPUs (AMD EPYC).", "PBEsol+U search for the lowest filling of the orbitals (40 atoms, 9 k-points, spin-polarised, light settings): 3.5 min on 4 vCPUs (AMD EPYC).", "HSE06 single point with band energies (40 atoms, 18 k-points, bands at 10 k-points, spin-polarised): 14 min on 32 vCPUs (AMD EPYC).", "r²SCAN+U single point with independent-particle optics, 2 runs (40 atoms, 80 k-points, spin-polarised): 90 s (1 k-point for the optics, 115 empty bands) and 55 min (171 empty bands) on 16 vCPUs (AMD EPYC).", "Together these used 23 vCPU-hours."]}}